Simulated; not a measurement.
{"formula": "Hf2Nb2Ru", "space_group": "I4/mmm", "property": "relaxed structure and formation energy", "method": {"name": "r²SCAN", "program": "dft", "known_error": "On alloys and other crystals with few anions or none in our tests, it missed measured formation enthalpies by 0.05 eV per atom and volumes by 1.5% on average. Its competing phases and elements may have used any of our builds. Put on one zero, their energies agreed within 0.13 meV per atom in nine of ten, but about one magnetic run in fifty ended in another state."}, "notes": ["A learned potential took the relaxation's first steps, and DFT finished it. No distortion of lower symmetry was looked for, except any that an order of spins or orbitals brings, so the crystal may be unstable against one.", "The values with spin–orbit coupling rest on a further run, with no atom moved. All the others leave it out.", "The hull is built from a list of measured and predicted phases of these elements, in the same method. Most of those were relaxed by a learned potential and then loosely by DFT, which in a few left the potential's cell as it was.", "In our tests the cohesive energies of 22 transition metals missed by 0.4 eV per atom on average, and a compound carries its elements' errors in proportion.", "The states at the Fermi level are averaged over about 0.1 eV.", "The formation energy is relative to hcp Hf, bcc Nb and hcp Ru.", "Our list of phases has no other structure of this formula, so none was compared."], "values": {"formation_energy_eV_per_atom": -0.313, "energy_above_hull_meV_per_atom": 33, "cohesive_energy_eV_per_atom": 6.69, "band_gap_eV": 0.0, "states_at_fermi_level_per_eV_per_atom": 0.97, "unenhanced_sommerfeld_coefficient_mJ_per_K2_per_mol_of_atoms": 2.29, "density_g_per_cm3": 11.73, "volume_Å3_per_atom": 18.23, "magnetic_order": "none", "formation_energy_with_spin_orbit_eV_per_atom": -0.319, "band_gap_with_spin_orbit_eV": 0.0, "states_at_fermi_level_with_spin_orbit_per_eV_per_atom": 0.97, "dimensions_of_bonding": 3, "is_polar": false, "nearest_neighbours_Å": {"Nb–Nb": 2.76, "Hf–Ru": 2.82}, "neighbours": {"Hf": "4 Ru at 2.82 Å, 5 Nb (4 at 2.99 and 1 at 3.35 Å) and 5 Hf (1 at 3.18 and 4 at 3.30 Å)", "Nb": "8 Nb (4 at 2.76 and 4 at 3.30 Å) and 5 Hf (4 at 2.99 and 1 at 3.35 Å)", "Ru": "8 Hf at 2.82 Å and 4 Ru at 3.30 Å"}, "shortest_distances_of_other_pairs_Å": {"Nb–Ru": 3.46}, "lowest_mixture_of_other_formulas": [{"formula": "HfRu", "space_group": "Pm-3m", "share_of_atoms": 0.4, "formation_energy_eV_per_atom": -0.864, "structure_is_from": "the Materials Project"}, {"formula": "Nb", "share_of_atoms": 0.4}, {"formula": "Hf", "share_of_atoms": 0.2}], "energy_above_that_mixture_meV_per_atom": 33}, "structure": {"cell": {"a": 3.295, "c": 16.795}, "sites": [["Hf", "4e", 0, 0, 0.4054], ["Nb", "4e", 0, 0, 0.2059], ["Ru", "2a", 0, 0, 0]], "relaxed_in": "r²SCAN", "before_relaxation": {"source": "a calculated one from the Alexandria database", "space_group": "I4/mmm", "cell": {"a": 3.306, "c": 16.844}, "sites": [["Hf", "4e", 0, 0, 0.4052], ["Nb", "4e", 0, 0, 0.2052], ["Ru", "2a", 0, 0, 0]]}}, "notes_on_the_results": {"notes": ["No lower state came from starting with parallel or opposed spins."]}, "run_times": {"relaxation_and_ground_state": ["The learned potential PET-MAD, first guess at the structure, which DFT may not use (5 atoms): 14 s on 4 vCPUs (AMD EPYC).", "r²SCAN single point, 16 runs: from 7 s (5 atoms, 512 k-points, light settings) to 38 s (10 atoms, 256 k-points, spin-polarised, light settings) on 4 vCPUs, summing to 4.4 min.", "r²SCAN single point (10 atoms, 288 k-points, spin-polarised, light settings): 16 s on 16 vCPUs (AMD EPYC).", "r²SCAN relaxation (5 atoms, 512 k-points, 8 steps): 23 s on 4 vCPUs (Intel Xeon).", "r²SCAN relaxation (5 atoms, 1,125 k-points, 4 steps): 8 s on 16 vCPUs (AMD EPYC).", "r²SCAN single point with band energies (5 atoms, 576 k-points, bands at 218 k-points): 18 s on 4 vCPUs (Intel Xeon).", "r²SCAN single point with density of states (5 atoms, 243 k-points, 1,944-point k-mesh for the density of states): 13 s on 4 vCPUs (AMD EPYC).", "r²SCAN+SOC single point with density of states (5 atoms, 243 k-points, 1,944-point k-mesh for the density of states): 12 s on 16 vCPUs (AMD EPYC).", "Together these used 32 vCPU-minutes."]}}